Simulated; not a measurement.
{"formula": "Mg3Ir2P2", "space_group": "Cmcm", "property": "Mössbauer parameters", "of": {"nucleus": "193Ir"}, "method": {"name": "r²SCAN", "program": "dft", "known_error": "These runs use's own PAW data, which differ from the ground state's."}, "notes": ["Spin–orbit coupling is left out, which can move the gradients at and beside Ir. In our tests it moved some heavy elements' by next to nothing, and Bi's in Bi₂Se₃ by over half."], "structure": {"cell": {"a": 3.647, "b": 9.515, "c": 13.144}, "sites": [["Mg", "4c", 0, 0.0167, 0.25], ["Mg", "8f", 0, 0.2974, 0.6058], ["Ir", "4a", 0, 0, 0], ["Ir", "4c", 0, 0.3046, 0.25], ["P", "8f", 0, 0.4154, 0.0964]], "relaxed_in": "r²SCAN", "starting_structure": "a calculated one from the Open Quantum Materials Database"}, "values": {"sites": {"Ir1": {"isomer_shift_mm_per_s": 0.54, "quadrupole_splitting_mm_per_s": 4.91, "Vzz_1e21_V_per_m2": 29.9, "asymmetry": 0.64, "Vzz_axis": "at 89° to its shortest bond (to P)"}, "Ir2": {"isomer_shift_mm_per_s": 0.49, "quadrupole_splitting_mm_per_s": 4.23, "Vzz_1e21_V_per_m2": 25.5, "asymmetry": 0.69, "Vzz_axis": "along a"}}, "mean_isomer_shift_mm_per_s": 0.52}, "ground_state": {"method": "r²SCAN", "program": "dft", "energy_above_hull_meV_per_atom": 42, "magnetic_order": "none"}, "notes_on_the_results": {"notes": ["The parameters are for atoms at rest. Velocities are for the γ ray of 73 keV. The splitting has the sign of eQVzz, for the ground level's tabulated quadrupole moment Q of +751 mb (Stone, IAEA, INDC(NDS)-0833, 2021). A site's number counts its element's sites in the structure's order.", "By Löwdin's projections in the DFT code, Ir1's d orbitals hold 8.25 electrons, and dxy + dx²−y² − (dxz + dyz)/2 − dz² is −0.38, with z along the axis of Vzz; Ir2's d orbitals hold 8.51 electrons, and dxy + dx²−y² − (dxz + dyz)/2 − dz² is −0.30, with z along the axis of Vzz. These counts move charge from anions to cations, so they compare only between sites with like neighbours, and to about 0.03 electron. A positive imbalance makes Vzz more positive, but uneven p orbitals, which aren't counted, often outweigh it.", "The isomer shift is against Ir metal, from the density at the nucleus by a straight line that is fitted to the measured shifts of 7 sites. So few sites make the known error itself unsure, and five of them are complex ions, which we calculated in salts of our own choice."]}, "run_times": {"this_property": ["r²SCAN single point with electric field gradients (14 atoms, 882 k-points): 1.7 min on 4 vCPUs (Intel Xeon).", "r²SCAN single point with electric field gradients on a coarser k-mesh as a check (14 atoms, 480 k-points): 56 s on 4 vCPUs (Intel Xeon).", "r²SCAN single point (14 atoms, 480 k-points): 15 s on 16 vCPUs (AMD EPYC).", "Together these used 14 vCPU-minutes."]}}